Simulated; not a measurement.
{"formula": "C16H28O2S2Si4", "space_group": "P-1", "property": "orbital make-up of the electronic states", "method": {"name": "r²SCAN+rVV10, with Löwdin's projections of the states", "program": "our DFT code", "known_error": "In our tests on 61 crystals, our DFT code and VASP agreed within 0.05 eV on a centre and 1 point on a share nine times in ten, but another choice of orbitals often changes a share by 10 to 60% of itself, and typically moves a centre by 0.1 eV, or by 0.3 for an early metal's d and 0.7 for a metal's p."}, "notes": ["Our DFT code projects the states on free atoms' orbitals, made orthogonal by Löwdin's method, and our own script averages over energy, so counts and shares are approximate.", "A shell's centre is the mean energy of the middle 80% of its filled states, over all its element's atoms, and its marks are the means around their 10% and 90% points. Its count includes its share of the bonds, so a formally empty shell has one too.", "Energies are from the valence-band top, and states are counted down to −12 eV. A shell may have gaps between its marks, so its centre is a mean and needn't be a level. Weight in a distant band can pull a mark far out, and the centre too.", "The shares of the highest filled and the lowest empty state are means over any states that are degenerate with them. Those within 0.3 eV can differ, since a flatter band nearby can outweigh that state.", "The rest of the states lies in shells that aren't named, such as most elements' outer s, or in no orbital, as between the atoms.", "The remaining notes are on the crystal's structure and ground state.", "In a crystal of molecules, the gap in r²SCAN+rVV10 was typically 35 to 45% narrower than by G₀W₀ in our tests."], "caution": "Some of these results are doubtful; see the notes after them.", "structure": {"cell": {"a": 6.631, "b": 8.067, "c": 11.296, "alpha": 73.63, "beta": 72.96, "gamma": 73.69}, "sites": [["H", "2i", -0.0198, 0.2994, 0.3584], ["H", "2i", 0.0033, 0.3437, 0.5699], ["H", "2i", 0.0733, 0.3712, 0.7774], ["H", "2i", 0.1312, 0.2156, 0.2225], ["H", "2i", 0.1282, 0.0775, 0.3755], ["H", "2i", 0.1325, 0.8929, 0.2128], ["H", "2i", 0.1889, 0.5136, 0.9218], ["H", "2i", 0.1932, 0.8426, 0.0623], ["H", "2i", 0.2125, 0.2853, 0.9889], ["H", "2i", 0.2365, 0.7895, 0.746], ["H", "2i", 0.3402, 0.9745, 0.0906], ["H", "2i", 0.3612, 0.8472, 0.8427], ["H", "2i", 0.3554, 0.4078, 0.0299], ["H", "2i", 0.3443, 0.9813, 0.6909], ["Si", "2i", 0.366, 0.2885, 0.3241], ["Si", "2i", 0.4665, 0.6592, 0.1828], ["C", "2i", 0.1297, 0.2123, 0.3201], ["C", "2i", 0.1637, 0.325, 0.5841], ["C", "2i", 0.202, 0.3401, 0.6968], ["C", "2i", 0.2644, 0.8606, 0.1326], ["C", "2i", 0.302, 0.3914, 0.9519], ["C", "2i", 0.3495, 0.2882, 0.4918], ["C", "2i", 0.37, 0.8447, 0.745], ["C", "2i", 0.4184, 0.3139, 0.6938], ["O", "2i", 0.3411, 0.4946, 0.2412], ["S", "2i", 0.4308, 0.7303, 0.4504]], "relaxed_in": "r²SCAN+rVV10", "starting_structure": "a measured one from the Crystallography Open Database"}, "values": {"filled_shells": {"H 1s": {"electrons_per_atom": 0.7, "centre_eV": -4.93, "lower_mark_eV": -10.8, "upper_mark_eV": -3.0}, "Si 3p": {"electrons_per_atom": 1.5, "centre_eV": -4.07, "lower_mark_eV": -9.9, "upper_mark_eV": -1.5}, "C 2p": {"electrons_per_atom": 3.3, "centre_eV": -3.64, "lower_mark_eV": -6.7, "upper_mark_eV": -0.8}, "O 2p": {"electrons_per_atom": 5.1, "centre_eV": -3.77, "lower_mark_eV": -7.9, "upper_mark_eV": -1.2}, "S 3p": {"electrons_per_atom": 3.7, "centre_eV": -2.73, "lower_mark_eV": -7.1, "upper_mark_eV": -0.4}}, "shares_within_0.3_eV_of_the_valence_band_top_percent": {"C 2p": 90, "S 3p": 4, "O 2p": 3, "Si 3p": 1, "H 1s": 1, "the rest": 2}, "shares_within_0.3_eV_of_the_conduction_band_bottom_percent": {"C 2p": 63, "S 3p": 17, "Si 3p": 8, "H 1s": 2, "O 2p": 2, "the rest": 9}, "shares_of_the_highest_filled_state_percent": {"C 2p": 95, "O 2p": 1, "Si 3p": 1, "H 1s": 1, "the rest": 2}, "shares_of_the_lowest_empty_state_percent": {"C 2p": 60, "S 3p": 16, "Si 3p": 10, "H 1s": 2, "O 2p": 2, "the rest": 10}}, "ground_state": {"method": "r²SCAN+rVV10", "program": "our DFT code", "energy_above_hull_meV_per_atom": 119, "magnetic_order": "none"}, "notes_on_the_results": {"notes": ["What a shell has below the lowest energy that is counted, as in the 2s bands of N, O and F, is left out, so its count can be short. That limit may run through a band here, so the marks and centres of H 1s may depend on it."]}, "run_times": {"this_property": ["Our DFT code, r²SCAN+rVV10 single point with density of states (52 atoms, 48 k-points, 432-point k-mesh for the density of states): 1.9 min on 16 vCPUs (AMD EPYC)."]}}